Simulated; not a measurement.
{"formula": "Rh2CoGa", "space_group": "P4/mmm", "property": "relaxed structure and formation energy", "method": {"name": "r²SCAN", "program": "dft", "known_error": "On magnetic metals in our tests, it missed measured formation enthalpies by 0.08 eV per atom and volumes by 2% on average. Its competing phases and elements may have used one too. Put on one zero, their energies agreed within 0.13 meV per atom in nine of ten, but about one magnetic run in fifty ended in another state."}, "notes": ["A learned potential took the relaxation's first steps, and DFT finished it. No distortion of lower symmetry was looked for, except any that an order of spins or orbitals brings, so the crystal may be unstable against one.", "The hull is built from a list of measured and predicted phases of these elements, in the same method. Most of those were relaxed by a learned potential and then loosely by DFT, which in a few left the potential's cell as it was.", "In our tests the cohesive energies of 22 transition metals missed by 0.4 eV per atom on average, and a compound carries its elements' errors in proportion.", "The states at the Fermi level are averaged over about 0.1 eV.", "The formation energy is relative to fcc Rh, ferromagnetic fcc Co (lower in r²SCAN than its usual form) and α-Ga.", "r²SCAN puts the magnetic metals Cr, Fe and Co too low in energy beside many of their compounds, so one that has been made can seem unstable, most of all where that element is among its competing phases. In our tests, the formation energies of CoSb, Co₂P, Zr₂Co, HfCo₂, FeGe, FeSi and Cr₃Si lay about 0.1 to 0.2 eV per atom above measured ones, but those of Pt's alloys with Cr or Fe (CrPt₃, FePt, FePt₃ and Fe₃Pt) lay about as far below.", "r²SCAN can give a metal moments that are too large, or that the real one lacks, and can choose the wrong order."], "structure": {"cell": {"a": 4.214, "c": 2.992}, "sites": [["Rh", "2e", 0, 0.5, 0.5], ["Co", "1a", 0, 0, 0], ["Ga", "1c", 0.5, 0.5, 0]], "relaxed_in": "r²SCAN", "before_relaxation": {"source": "a calculated one from the Alexandria database", "space_group": "P4/mmm", "cell": {"a": 4.272, "c": 2.954}, "sites": [["Rh", "2e", 0, 0.5, 0.5], ["Co", "1a", 0, 0, 0], ["Ga", "1c", 0.5, 0.5, 0]]}}, "values": {"formation_energy_eV_per_atom": -0.389, "energy_above_hull_meV_per_atom": 5, "cohesive_energy_eV_per_atom": 5.0, "band_gap_eV": 0.0, "states_at_fermi_level_per_eV_per_atom": 0.53, "unenhanced_sommerfeld_coefficient_mJ_per_K2_per_mol_of_atoms": 1.24, "density_g_per_cm3": 10.45, "volume_Å3_per_atom": 13.28, "magnetic_order": "ferromagnetic", "kind_of_order_is_decided_in_this_method": true, "net_moment_μB_per_formula_unit": 3.2, "dimensions_of_bonding": 3, "is_polar": false, "nearest_neighbours_Å": {"Rh–Co": 2.58, "Rh–Ga": 2.58}, "neighbours": {"Rh": "4 Co at 2.58 Å, 4 Ga at 2.58 Å and 6 Rh (4 at 2.98 and 2 at 2.99 Å)", "Co": "8 Rh at 2.58 Å, 4 Ga at 2.98 Å and 2 Co at 2.99 Å", "Ga": "8 Rh at 2.58 Å, 4 Co at 2.98 Å and 2 Ga at 2.99 Å"}, "lowest_mixture_of_other_formulas": [{"formula": "CoRh6Ga5", "space_group": "Immm", "share_of_atoms": 0.6, "formation_energy_eV_per_atom": -0.639, "structure_is_from": "Alexandria"}, {"formula": "Co7Rh6", "space_group": "R-3m", "share_of_atoms": 0.371, "formation_energy_eV_per_atom": -0.029, "structure_is_from": "our own calculations"}, {"formula": "Rh", "share_of_atoms": 0.029}], "energy_above_that_mixture_meV_per_atom": 5}, "notes_on_the_results": {"notes": ["Another structure of this formula, one built by analogy with a form of Rh₂NiGa, in space group Fm-3m, lies 20 meV per atom above the crystal."]}, "run_times": {"relaxation_and_ground_state": ["The learned potential PET-OMat, first guess at the structure, which DFT may not use (4 atoms): 14 s on 4 vCPUs (Intel Xeon).", "r²SCAN single point, 12 runs: from 6 s (4 atoms, 800 k-points, light settings) to 93 s (16 atoms, 200 k-points, spin-polarised, light settings) on 4 vCPUs (AMD EPYC), summing to 4.5 min.", "r²SCAN single point, 3 runs (16 atoms, spin-polarised): from 21 s (224 k-points, light settings) to 26 s (432 k-points) on 16 vCPUs (AMD EPYC), summing to 72 s.", "r²SCAN relaxation (4 atoms, 648 k-points, spin-polarised, 6 steps): 19 s on 4 vCPUs (AMD EPYC).", "r²SCAN relaxation, 3 runs (spin-polarised): from 14 s (8 atoms, 864 k-points, 4 steps) to 27 s (16 atoms, 200 k-points, 6 steps) on 16 vCPUs (AMD EPYC), summing to 58 s.", "r²SCAN single point, 2 runs (spin-polarised, light settings): 16 s (4 atoms, 800 k-points) and 4.0 min (16 atoms, 200 k-points) on 4 vCPUs (AMD EPYC).", "r²SCAN single point with band energies (4 atoms, 3,872 k-points, bands at 354 k-points, spin-polarised): 13 s on 16 vCPUs (AMD EPYC).", "Together these used 75 vCPU-minutes."]}}